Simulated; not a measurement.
{"formula": "Tl2NiI4Br2", "space_group": "C2/m", "property": "relaxed structure and formation energy", "method": {"name": "r²SCAN+U+rVV10 (U = 2.4 eV on Ni)", "program": "our DFT code", "known_error": "On oxides and halides with a U in our tests, it missed measured formation enthalpies by 0.03 eV per atom and volumes by 2% on average. Its competing phases and elements may have used any of our builds. Put on one zero, their energies agreed within 0.13 meV per atom in nine of ten, but about one magnetic run in fifty ended in another state."}, "notes": ["The values with spin–orbit coupling rest on a further run, with no atom moved and the spins started along c. All the others leave it out. In our tests on six compounds, our DFT code and VASP differed by 0.01 eV per atom on average in the coupling's effect on the formation energy.", "The hull is built from a list of measured and predicted phases of these elements, in the same method. Most of those were relaxed by a learned potential and then loosely by DFT, which in a few left the potential's cell as it was.", "The energies of the metals with a U, and of O₂, F₂ and Cl₂, each have a shift that is fitted to measured formation enthalpies.", "Our list of phases has no other structure of this formula, so none was compared.", "Its two gaps alone don't show whether spin–orbit coupling has inverted the bands.", "r²SCAN+U+rVV10 can choose the wrong magnetic order, or give one to a crystal that really has none."], "caution": "Some of these results are doubtful; see the notes after them.", "structure": {"cell": {"a": 13.546, "b": 6.465, "c": 8.52, "beta": 126.35}, "sites": [["Tl", "4i", 0.2375, 0, 0.7898], ["Ni", "2a", 0, 0, 0], ["I", "8j", 0.0414, 0.2524, 0.2954], ["Br", "4i", 0.226, 0, 0.1537]], "relaxed_in": "r²SCAN+U+rVV10 (U = 2.4 eV on Ni)", "before_relaxation": {"source": "a calculated one from the Alexandria database", "space_group": "C2/m", "cell": {"a": 13.24, "b": 7.509, "c": 7.612, "beta": 124.02}, "sites": [["Tl", "4i", 0.2492, 0, 0.7745], ["Ni", "2a", 0, 0, 0], ["I", "8j", 0.0125, 0.2476, 0.2581], ["Br", "4i", 0.219, 0, 0.1902]]}}, "values": {"formation_energy_eV_per_atom": -0.474, "energy_above_hull_meV_per_atom": 79, "band_gap_eV": 0.0, "states_at_fermi_level_per_eV_per_atom": 0.03, "unenhanced_sommerfeld_coefficient_mJ_per_K2_per_mol_of_atoms": 0.06, "density_g_per_cm3": 6.27, "volume_Å3_per_atom": 33.39, "magnetic_order": "antiferromagnetic", "kind_of_order_is_decided_in_this_method": true, "net_moment_μB_per_formula_unit": 0.0, "formation_energy_with_spin_orbit_eV_per_atom": -0.433, "band_gap_with_spin_orbit_eV": 0.07, "dimensions_of_bonding": 2, "is_polar": false, "nearest_neighbours_Å": {"Ni–Br": 2.52, "Ni–I": 2.76, "Tl–Br": 3.2}, "neighbours": {"Tl": "3 Br (1 at 3.20 and 2 at 3.26 Å) [TlBr₃, with angles of 87 and 164°]", "Ni": "2 Br at 2.52 Å and 4 I at 2.76 Å [NiBr₂I₄ octahedron, angles 72 to 108°]", "I": "1 Ni at 2.76 Å and 2 I at 3.20 and 3.26 Å", "Br": "1 Ni at 2.52 Å and 3 Tl (1 at 3.20 and 2 at 3.26 Å)"}, "lowest_mixture_of_other_formulas": [{"formula": "TlI3", "space_group": "Pnma", "share_of_atoms": 0.444, "formation_energy_eV_per_atom": -0.383, "structure_is_from": "the Materials Project"}, {"formula": "NiBr2", "space_group": "R-3m", "share_of_atoms": 0.333, "formation_energy_eV_per_atom": -0.666, "structure_is_from": "the Materials Project"}, {"formula": "TlI", "space_group": "Cmcm", "share_of_atoms": 0.222, "formation_energy_eV_per_atom": -0.724, "structure_is_from": "the Materials Project"}], "energy_above_that_mixture_meV_per_atom": 79}, "notes_on_the_results": {"notes": ["DFT reaches this structure both by itself and after a learned potential has taken the relaxation's first steps. No distortion of lower symmetry was looked for, except any that an order of spins or orbitals brings, so the crystal may be unstable against one.", "The states at the Fermi level are averaged over about 0.1 eV. Its bands overlap so little that this average may be what gives it most of them, so they and the Sommerfeld coefficient are only rough.", "The crystal's relaxation moved far from the starting structure.", "Through its 3 Br, Tl shares edges with 2 Tl, and corners with 2 Tl (Tl–Br–Tl 164°) and 3 Ni. Through its 4 I and 2 Br, Ni shares corners with 6 Tl.", "The strongest bonds, judged by their lengths, form layers, and the shortest contact between those is Tl–I at 3.77 Å.", "The formation energy is relative to hcp Tl, Ni's fitted energy, solid I₂ and solid Br₂.", "Occupations of the d shells' natural orbitals, out of 1 for each spin, with U = 2.4 eV on Ni: Ni, majority 1.00 × 4, 0.99 and minority 1.00 × 2, 0.99, 0.25, 0.23.", "Any gap is under 0.05 eV, as the valence and conduction bands touch or nearly do.", "The crystal comes out as a metal with its U, which suits insulators: a U favours moments, and an order of charges or orbitals that would open a gap can be missed."]}, "run_times": {"relaxation_and_ground_state": ["The learned potential PET-OMat, first guess at the structure, which DFT may not use (9 atoms): 11 s on 4 vCPUs (Intel Xeon).", "Our DFT code, r²SCAN+U+rVV10 single point, 9 runs (9 atoms): from 15 s (96 k-points, light settings) to 41 s (3×3×3 k-mesh, spin-polarised) on 4 vCPUs (Intel Xeon), summing to 3.2 min.", "Our DFT code, r²SCAN+U+rVV10 single point, 12 runs (spin-polarised, light settings): from 8 s (9 atoms, 96 k-points) to 44 s (18 atoms, 54 k-points) on 16 vCPUs, summing to 3.8 min.", "Our DFT code, r²SCAN+U+rVV10 search for the lowest filling of the orbitals, 2 runs (9 atoms, spin-polarised, light settings): 34 s (12 k-points) and 3.0 min (2×2×2 k-mesh) on 4 vCPUs (Intel Xeon).", "Our DFT code, r²SCAN+U+rVV10 relaxation, 7 runs (spin-polarised): from 18 s (9 atoms, 48 k-points, 10 steps) to 3.9 min (18 atoms, 180 k-points, 3 steps) on 16 vCPUs, summing to 7.2 min.", "Our DFT code, r²SCAN+U+rVV10 single point with band energies, 3 runs (18 atoms, 180 k-points, spin-polarised): from 93 s (bands at 66 k-points) to 3.0 min (bands at 181 k-points) on 16 vCPUs (Intel Xeon), summing to 6.0 min.", "Our DFT code, r²SCAN+U+rVV10 single point with density of states (18 atoms, 36 k-points, 288-point k-mesh for the density of states, spin-polarised): 1.8 min on 16 vCPUs (Intel Xeon).", "Our DFT code, r²SCAN+U+rVV10+SOC single point with density of states (18 atoms, 36 k-points, 288-point k-mesh for the density of states): 32 min on 16 vCPUs (Intel Xeon).", "Our DFT code, r²SCAN+U+rVV10+SOC single point with band energies, 2 runs (18 atoms, 36 k-points): 4.2 min (bands at 12 k-points) and 24 min (with a search for the band edges over many further k-points) on 16 vCPUs (Intel Xeon).", "Together these used 22 vCPU-hours."]}}